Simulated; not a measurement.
{"series": "A dangling bond takes a halogen from a molecule (the etchant: HF; the atom's end groups: none; the atom's bonds to the solid: 3)", "what_changes": "the surface and its site", "about": "These values are gathered from the members' own records, and the series may have further members that aren't given here. A pair of members is compared in the methods that have both. The methods disagree on it if two put it in opposite orders, each by more than any stated margin, and it's otherwise too close to tell if one is within that margin. Signs are counted likewise. A percentage is null where the mean size is within the margin. Agreement between methods doesn't show that they're right.", "quantities": [{"quantity": "the reaction energy, in eV", "methods_and_checks": [{"for": ["4H-SiC(0001), with one H on each top Si atom; site 1; (*C)₃Si"], "about": "Plane-wave PAW DFT on slabs in VASP 6.6.1, with no zero-point terms. A learned potential proposed the structures, r²SCAN+rVV10 converged them, and any other method is a single point on those. For five abstractions of H from silanes and germane by H or Br atoms in the gas, whose measured activation energies are 0.03 to 0.22 eV, r²SCAN+rVV10 and HSE06-D3(BJ) gave no barrier, and CCSD(T) on r²SCAN+rVV10's paths was 67% too low, so all missed our mark. These checks, and any counts of repeated searches, are from calculations in our DFT code, another code. The quickest 26 of 28 steps that were searched afresh in both codes had the same sort of outcome, though in one a search found only a part of the path. Their r²SCAN+rVV10 barriers and other energies differed by a mean 0.018 eV (under 2%), and by at most 0.05 eV but for two reaction energies (0.13 and 0.28 eV), whose searches probably found different products. The other 2 weren't compared. RPBE has no dispersion term, so can put a state that dispersion binds, as it does a large adsorbed molecule, far too high. The methods' agreement is therefore also counted without it. A value “on a cluster” is a hybrid's on the slab, corrected to the named method on a cluster that is cut from it, and so isn't independent of that hybrid's."}, {"for": ["Ge(100)-(2×1), with one H on each dimer atom; site 1; (*Ge)₂(*GeH)Ge", "Ge(111), with one H on each top Ge atom; site 1; (*Ge)₃Ge", "Si(100)-(2×1), with one Cl on each dimer atom; site 1; (*Si)₂(*SiCl)Si", "Si(100)-(2×1), with one H on each dimer atom; site 1; (*Si)₂(*SiH)Si", "Si(110), with one H on each top Si atom; site 1; (*Si)(*SiH)₂Si", "Si₀.₅Ge₀.₅(100)-(2×1), with one H on each dimer atom; site 1; (*Ge)₂(*SiH)Ge"], "about": "Plane-wave PAW DFT on slabs in VASP 6.6.1, with no zero-point terms. A learned potential proposed the structures, r²SCAN+rVV10 converged them, and any other method is a single point on those. For five abstractions of H from silanes and germane by H or Br atoms in the gas, whose measured activation energies are 0.03 to 0.22 eV, r²SCAN+rVV10 and HSE06-D3(BJ) gave no barrier, and CCSD(T) on r²SCAN+rVV10's paths was 67% too low, so all missed our mark. These checks, and any counts of repeated searches, are from calculations in our DFT code, another code. The quickest 26 of 28 steps that were searched afresh in both codes had the same sort of outcome, though in one a search found only a part of the path. Their r²SCAN+rVV10 barriers and other energies differed by a mean 0.018 eV (under 2%), and by at most 0.05 eV but for two reaction energies (0.13 and 0.28 eV), whose searches probably found different products. The other 2 weren't compared. RPBE has no dispersion term, so can put a state that dispersion binds, as it does a large adsorbed molecule, far too high. The methods' agreement is therefore also counted without it."}], "members": [{"member": "4H-SiC(0001), with one H on each top Si atom; site 1; (*C)₃Si", "note": "Its own record lists a doubt.", "r²SCAN+rVV10": -0.68, "CCSD(T) on a cluster": -0.73, "HSE06-D3(BJ)": -0.63, "rev-vdW-DF2": -0.45, "RPBE": -0.29, "ωB97M-V on a cluster": -0.83}, {"member": "Ge(100)-(2×1), with one H on each dimer atom; site 1; (*Ge)₂(*GeH)Ge", "note": "Its own record lists a doubt.", "r²SCAN+rVV10": 1.11, "HSE06-D3(BJ)": 1.17, "rev-vdW-DF2": 1.27, "RPBE": 1.29}, {"member": "Ge(111), with one H on each top Ge atom; site 1; (*Ge)₃Ge", "note": "Its own record lists a doubt.", "r²SCAN+rVV10": 1.08, "HSE06-D3(BJ)": 1.14, "rev-vdW-DF2": 1.24, "RPBE": 1.27}, {"member": "Si(100)-(2×1), with one Cl on each dimer atom; site 1; (*Si)₂(*SiCl)Si", "note": "Its own record lists a doubt.", "r²SCAN+rVV10": 0.2, "HSE06-D3(BJ)": 0.31, "rev-vdW-DF2": 0.36, "RPBE": 0.44}, {"member": "Si(100)-(2×1), with one H on each dimer atom; site 1; (*Si)₂(*SiH)Si", "note": "Its own record lists a doubt.", "r²SCAN+rVV10": 0.14, "HSE06-D3(BJ)": 0.24, "rev-vdW-DF2": 0.3, "RPBE": 0.36}, {"member": "Si(110), with one H on each top Si atom; site 1; (*Si)(*SiH)₂Si", "note": "Its own record lists a doubt.", "r²SCAN+rVV10": 0.15, "HSE06-D3(BJ)": 0.26, "rev-vdW-DF2": 0.29, "RPBE": 0.39}, {"member": "Si₀.₅Ge₀.₅(100)-(2×1), with one H on each dimer atom; site 1; (*Ge)₂(*SiH)Ge", "note": "Its own record lists a doubt.", "r²SCAN+rVV10": 1.1, "HSE06-D3(BJ)": 1.17, "rev-vdW-DF2": 1.25, "RPBE": 1.27}], "agreement": {"margin": 0.03, "all methods but CCSD(T) on a cluster and RPBE and ωB97M-V on a cluster": {"on_each_member's_sign": {"agree": 7, "disagree": 0}, "on_each_pair's_order": {"agree": 17, "disagree": 0, "too_close_to_tell": 4}}, "all methods": {"on_each_member's_sign": {"agree": 7, "disagree": 0}, "on_each_pair's_order": {"agree": 17, "disagree": 0, "too_close_to_tell": 4}}, "HSE06-D3(BJ) against r²SCAN+rVV10": {"on_each_member's_sign": {"agree": 7, "disagree": 0}, "on_each_pair's_order": {"agree": 17, "disagree": 0, "too_close_to_tell": 4}, "mean_difference": 0.08, "mean_absolute_difference_as_percent_of_the_mean_size": 12.6, "mean_absolute_difference_in_changes_between_members_as_percent_of_their_mean_size": 3.9}, "rev-vdW-DF2 against r²SCAN+rVV10": {"on_each_member's_sign": {"agree": 7, "disagree": 0}, "on_each_pair's_order": {"agree": 17, "disagree": 0, "too_close_to_tell": 4}, "mean_difference": 0.166, "mean_absolute_difference_as_percent_of_the_mean_size": 26.0, "mean_absolute_difference_in_changes_between_members_as_percent_of_their_mean_size": 3.5}, "RPBE against r²SCAN+rVV10": {"on_each_member's_sign": {"agree": 7, "disagree": 0}, "on_each_pair's_order": {"agree": 17, "disagree": 0, "too_close_to_tell": 4}, "mean_difference": 0.233, "mean_absolute_difference_as_percent_of_the_mean_size": 36.5, "mean_absolute_difference_in_changes_between_members_as_percent_of_their_mean_size": 10.1}}}]}